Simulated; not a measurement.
{"formula": "Mg2RhIrO8", "space_group": "Cmmm", "property": "electric field gradients and quadrupole couplings", "method": {"name": "r²SCAN", "program": "dft", "known_error": "These runs use the DFT code's usual PAW data, as the ground state did."}, "notes": ["The gradients are for atoms at rest. Vzz is the tensor's principal value of largest size. A coupling is the size of eQVzz/h, for the isotope's tabulated quadrupole moment Q (Stone, IAEA, INDC(NDS)-0833, 2021). A site's number counts its element's sites in the structure's order.", "Spin–orbit coupling is left out, which can move the gradients at and beside Ir. In our tests it moved some heavy elements' by next to nothing, and Bi's in Bi₂Se₃ by over half.", "The gradients are those of the magnetic state, whose order, uneven filling of the orbitals or slight distortion can give a site a gradient or an asymmetry that the structure's symmetry forbids. Where it makes a site's atoms differ, the largest is given. An NQR line leaves out the hyperfine field of that order, which would split it.", "The remaining notes are on the crystal's structure and ground state.", "Without a U, r²SCAN can turn an insulating oxide or halide with moments into a metal.", "The magnetic orders were compared without spin–orbit coupling, which is strong on Rh, and can change which is lowest.", "r²SCAN can give a metal moments that are too large, or that the real one lacks, and can choose the wrong order."], "caution": "Some of these results are doubtful; see the notes after them.", "values": {"sites": {"Mg": {"Vzz_1e21_V_per_m2": -0.26, "asymmetry": 0.76, "isotope": "25Mg", "quadrupole_coupling_size_MHz": 1.27, "highest_NQR_line_MHz": 0.349}, "Rh": {"Vzz_1e21_V_per_m2": -3.56, "asymmetry": 0.18}, "Ir": {"Vzz_1e21_V_per_m2": 18.6, "asymmetry": 0.92, "Vzz_axis": "along a (towards a neighbouring O)", "isotope": "191Ir", "quadrupole_coupling_size_MHz": 368, "highest_NQR_line_MHz": 208}, "O1": {"Vzz_1e21_V_per_m2": 3.16, "asymmetry": 0.57, "isotope": "17O", "quadrupole_coupling_size_MHz": 1.95, "highest_NQR_line_MHz": 0.555}, "O2": {"Vzz_1e21_V_per_m2": -3.82, "asymmetry": 0.16, "isotope": "17O", "quadrupole_coupling_size_MHz": 2.36, "highest_NQR_line_MHz": 0.705}, "O3": {"Vzz_1e21_V_per_m2": 6.11, "asymmetry": 0.65, "isotope": "17O", "quadrupole_coupling_size_MHz": 3.78, "highest_NQR_line_MHz": 1.06}}}, "structure": {"cell": {"a": 6.406, "b": 6.575, "c": 6.143}, "sites": [["Mg", "4k", 0, 0, 0.2458], ["Rh", "2b", 0.5, 0, 0], ["Ir", "2c", 0.5, 0, 0.5], ["O", "4g", 0.2116, 0, 0], ["O", "4h", 0.2158, 0, 0.5], ["O", "8n", 0, 0.3124, 0.2559]], "relaxed_in": "r²SCAN", "starting_structure": "a calculated one from the Alexandria database"}, "ground_state": {"method": "r²SCAN", "program": "dft", "energy_above_hull_meV_per_atom": 100, "magnetic_order": "ferromagnetic", "kind_of_order_is_decided_in_this_method": false}, "notes_on_the_results": {"notes": ["By Löwdin's projections in the DFT code, Ir's d orbitals hold 6.51 electrons, and dxy + dx²−y² − (dxz + dyz)/2 − dz² is +0.65, with z along the axis of Vzz. These counts move charge from anions to cations, so they compare only between sites with like neighbours, and to about 0.03 electron. A positive imbalance makes Vzz more positive, but uneven p orbitals, which aren't counted, often outweigh it.", "The gradient at Ir is less sure than the known error says.", "At Mg, Rh, O1, O2 and O3, a coarser mesh of k-points may change the gradient by up to a quarter, or by 0.04 × 10²¹ V/m² where it is small.", "Where the asymmetry is near 1, Vzz's sign and axis say little.", "The remaining notes are on the crystal's structure and ground state.", "The magnetic order is undecided, since the lowest states are too close to rank with confidence."]}, "run_times": {"this_property": ["r²SCAN single point with electric field gradients (12 atoms, 1,372 k-points, spin-polarised): 77 s on 4 vCPUs (Intel Xeon).", "r²SCAN single point with electric field gradients on a coarser k-mesh as a check (12 atoms, 648 k-points, spin-polarised): 2.7 min on 4 vCPUs (Intel Xeon).", "r²SCAN single point (12 atoms, 784 k-points, spin-polarised): 41 s on 16 vCPUs (AMD EPYC).", "Together these used 27 vCPU-minutes."]}}